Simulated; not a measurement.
{"formula": "HgCd4S5", "space_group": "R3m", "property": "band gap", "method": {"name": "HSE06, without phonons or spin–orbit coupling, but for the values that name the coupling", "program": "dft", "known_error": "In our tests on 150 semiconductors to which it gave 1 to 4 eV, HSE06 missed the measured gap by 0.3 eV on average, and was up to about 1 eV too narrow in ionic ones."}, "notes": ["The change that spin–orbit coupling makes to the gap is from HSE06 made self-consistent with it."], "structure": {"cell": {"a": 4.145, "c": 50.699}, "sites": [["Hg", "3a", 0, 0, 0], ["Cd", "3a", 0, 0, 0.1997], ["Cd", "3a", 0, 0, 0.3999], ["Cd", "3a", 0, 0, 0.5994], ["Cd", "3a", 0, 0, 0.7998], ["S", "3a", 0, 0, 0.0503], ["S", "3a", 0, 0, 0.2497], ["S", "3a", 0, 0, 0.45], ["S", "3a", 0, 0, 0.6494], ["S", "3a", 0, 0, 0.8498]], "relaxed_in": "r²SCAN+rVV10", "starting_structure": "a calculated one from the Alexandria database"}, "values": {"band_gap_eV": 1.54, "gap_type": "direct", "valence_top_at": "Γ", "conduction_bottom_at": "Γ", "least_direct_gap_eV": 1.54, "band_gap_with_spin_orbit_eV": 1.53, "least_direct_gap_with_spin_orbit_eV": 1.53}, "ground_state": {"method": "r²SCAN+rVV10", "program": "dft", "energy_above_hull_meV_per_atom": 12, "band_gap_eV": 0.92, "band_gap_with_spin_orbit_eV": 0.89, "magnetic_order": "none"}, "run_times": {"this_property": ["HSE06 single point, 2 runs (10 atoms): 14 s (16 k-points) and 58 s (100 k-points) on 16 vCPUs (AMD EPYC).", "HSE06+SOC single point (10 atoms, 16 k-points): 49 s on 16 vCPUs (AMD EPYC).", "Together these used 32 vCPU-minutes."]}}